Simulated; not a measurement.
{"step": "Hf–O + HF → Hf–F + H–O", "site": "one of the stack's own Hf–O bonds", "place": "2.1 Å into the amorphous HfO₂ from interface 1, amorphous HfO₂ under amorphous SiO₂", "stack": "amorphous HfO₂ on amorphous SiO₂", "series": ["the reactions of one bond (at Hf6–O191, one of the stack's own Hf–O bonds) in a stack of amorphous HfO₂ on amorphous SiO₂, by the reagent", "the step X–Y + HF → X–F + H–Y (X and Y are the bond's own atoms), at the bonds of one interface in a stack of amorphous HfO₂ on amorphous SiO₂, at interface 1, amorphous HfO₂ under amorphous SiO₂"], "model": "The clean cell has 225 atoms and is 11.0 × 11.0 Å in the plane. It repeats 12 Å of amorphous HfO₂ and 12 Å of amorphous SiO₂, with no vacuum. The periodic stack has 12 Å of amorphous HfO₂ and 12 Å of amorphous SiO₂, with two abrupt interfaces and no hydrogen. Both glasses were melted and quenched together, with walls to keep their cations from mixing, on the learned potential NEP89, and then annealed on the learned potential PET-MAD, while a restraint kept the layers from polarising along the normal. This one was chosen from 12 that r²SCAN relaxed, by their energies, gaps, built-in fields and odd coordinations. r²SCAN aged it by keeping whichever of 441 local disturbances lowered it, and relaxed its atoms and its period at a fixed area. It is one model of many possible local structures.", "method": "Plane-wave PAW DFT in our DFT code, with waves that fade out about a cutoff of 510 eV and end at 561, the one k-point (¼, ¼, ¼) and 0.01 eV of Gaussian smearing. A model of springs sketched routes for this step, with its possible partners and the sides from which they meet. A learned potential followed those, and proposed 2 routes. The meta-GGA r²SCAN took a single point at each one's top, and relaxed the ends of the lowest 1, with all atoms free in a fixed lattice. It ran a climbing-image nudged elastic band of five inner images on 1 of them. The screened hybrid HSE06 then relaxed that route's ends and band again. The values in the double range-separated hybrid HISS are single points on HSE06's structures. The values in r²SCAN+rVV10 and the GGA RPBE are single points on r²SCAN's structures. The periodic images of each stage's fitted dipole are removed by this study's own model of layered dielectrics. Every functional's start, top and end were solved with a search for lower electronic states. This is one step at one site of one model, and another mechanism can be lower. The energies have no vibrations, tunnelling or temperature.", "known_errors": "Against 10 measured activation energies of H₂'s reaction with dangling bonds and of the H's loss, with zero-point terms, HSE06 was 0.35 eV off on average (16% of their size). That missed our marks, but beat predicting no change between like cases. The others' mean misses were: HISS 0.36 eV (17%), r²SCAN 0.39 eV (18%). At the Si and Ge of a channel, its barriers counted from H₂ in the gas were on average 0.33 eV too low (21%), and its energies to free an H atom 0.48 eV too high (18%). Some of the measured barriers count from H₂ dissolved in the oxide, which could move that first error by 0.1 eV (6%) either way. Those are all in Si, SiGe, SiC or SiO₂, and no other material's, passivant's or step's energy was checked. In 162 cases drawn at random, a wider search from another seed found a top over 0.1 eV lower in r²SCAN for 11, by up to 1.05 eV (65% of its barrier). In 124 cases, VASP's r²SCAN barrier on the same structures differed by 0.01 eV on average (0.9%).", "notes": ["In HSE06 the end lies under 0.03 eV below the top, and so is hardly a minimum.", "The two paths differ in whether Hf6–O191 changes, so some of the functionals' spread may come from that."], "conventions": "The reaction energy is the end's less the start's. Each is this route's own local minimum, with the reactants or the products side by side, and their lowest form can lie well under it. Atoms keep their numbers in the clean stack, but for added ones and the site's own H, which follow those, and z runs across the layers. Each near atom is given in one periodic image, so a bond may cross the cell's edge. An IAO charge is an atom's charge in our DFT code's intrinsic atomic orbitals.", "bonds_in_HSE06": {"broken": ["Hf1–F226", "Hf6–O191", "Hf10–O210", "F226–H227"], "formed": ["Hf6–F226", "Hf35–F226", "O191–H227"]}, "barrier_eV": {"HSE06": 1.17, "HISS": 1.15, "r²SCAN": 1.13, "r²SCAN+rVV10": 1.12, "RPBE": 1.23}, "reverse_barrier_eV": {"HSE06": 0.02, "HISS": 0.03, "r²SCAN": 0.04, "r²SCAN+rVV10": 0.06, "RPBE": 0.01}, "reaction_energy_eV": {"HSE06": 1.15, "HISS": 1.12, "r²SCAN": 1.08, "r²SCAN+rVV10": 1.06, "RPBE": 1.22}, "eV over the neutral site alone and HF in the gas": {"start": {"HSE06": 0.16, "HISS": 0.1, "r²SCAN": -0.1, "r²SCAN+rVV10": -0.32, "RPBE": 0.63}, "top": {"HSE06": 1.33, "HISS": 1.25, "r²SCAN": 1.02, "r²SCAN+rVV10": 0.8, "RPBE": 1.86}, "end": {"HSE06": 1.3, "HISS": 1.22, "r²SCAN": 0.98, "r²SCAN+rVV10": 0.74, "RPBE": 1.85}}, "agreement_of_the_functionals": {"spread_of_the_barrier": "0.11 eV, or 9% of HSE06's barrier", "all_give_the_reaction_energy_one_sign": true}, "paths": {"HSE06": {"distance_along_it_angstrom": [0.0, 0.78, 1.54, 2.34, 3.13, 3.95, 4.32], "uncorrected_energy_eV": [0.0, 0.06, 0.27, 0.66, 0.94, 1.18, 1.16], "lengths_angstrom": {"Hf1–F226": [2.52, 2.63, 2.75, 2.89, 3.16, 3.25, 3.24], "Hf6–O191": [2.48, 2.49, 2.53, 2.61, 2.79, 2.83, 2.83], "Hf6–F226": [3.96, 3.82, 3.41, 2.73, 2.22, 2.02, 2.01], "Hf10–O210": [2.34, 2.66, 3.07, 3.35, 3.54, 3.63, 3.68], "Hf35–F226": [4.16, 4.15, 3.96, 3.52, 3.16, 2.48, 2.23], "O191–H227": [1.7, 1.62, 1.49, 1.41, 1.2, 0.99, 0.97], "F226–H227": [0.96, 0.96, 0.96, 0.97, 1.08, 1.62, 1.94]}}, "r²SCAN": {"distance_along_it_angstrom": [0.0, 0.71, 1.5, 2.3, 3.0, 3.79, 4.3], "uncorrected_energy_eV": [0.0, 0.06, 0.29, 0.66, 0.9, 1.13, 1.09], "lengths_angstrom": {"Hf1–F226": [2.5, 2.6, 2.74, 2.89, 3.12, 3.23, 3.22], "Hf6–O191": [2.46, 2.48, 2.51, 2.57, 2.73, 2.8, 2.8], "Hf6–F226": [3.97, 3.82, 3.39, 2.7, 2.25, 2.03, 2.02], "Hf10–O210": [2.34, 2.66, 3.09, 3.37, 3.55, 3.65, 3.72], "Hf35–F226": [4.16, 4.15, 3.94, 3.51, 3.18, 2.54, 2.21], "O191–H227": [1.71, 1.62, 1.48, 1.4, 1.23, 1.0, 0.97], "F226–H227": [0.97, 0.97, 0.97, 0.97, 1.07, 1.57, 2.0]}}}, "hydrogen's_vibrations_in_r²SCAN": {"moving_atoms_with_all_others_held": ["H227"], "harmonic_modes_per_cm": {"start": [768, 866, 3007], "top": [762, 1134, 3048], "end": [508, 1045, 3511]}, "note": "The top's unstable mode needs atoms that are held here, so it isn't among these, and the top's zero-point term keeps a mode too many.", "zero_point_energy_to_add_eV": {"barrier": {"H": 0.019, "D": 0.013}, "reverse_barrier": {"H": -0.008, "D": -0.005}, "reaction_energy": {"H": 0.026, "D": 0.019}}}, "rates": {"about": "Estimates as (kT/h) exp(−barrier/kT), with any zero-point term above, and with no entropy or tunnelling. They are for atoms that already lie as at that end, so the supply of a reactant isn't in them. A barrier under 0.15 eV has none, nor has a path with no top between its ends, or an end that is held or that lies over a dip. The isotope ratio is from the harmonic partition functions of the modes above. An error of 0.1 eV is a factor of 18 at 125 °C, and of 6 at 400 °C.", "forward at 125 °C": {"log10_per_second": {"HSE06": -2.1, "HISS": -1.9, "r²SCAN": -1.6, "r²SCAN+rVV10": -1.5, "RPBE": -2.9}, "spread_in_decades": 1.4, "rate_over_that_with_D_for_every_moving_H": 0.9}, "forward at 400 °C": {"log10_per_second": {"HSE06": 4.2, "HISS": 4.4, "r²SCAN": 4.5, "r²SCAN+rVV10": 4.6, "RPBE": 3.8}, "spread_in_decades": 0.8, "rate_over_that_with_D_for_every_moving_H": 0.9}}, "electrons_in_HSE06": {"gap of amorphous HfO₂, eV": 5.55, "start": {"iao_charges": {"F226": -0.46, "H227": 0.46, "Hf6": 1.57, "O191": -0.89}}, "top": {"iao_charges": {"F226": -0.51, "H227": 0.42, "Hf6": 1.56, "O191": -0.79}}, "end": {"iao_charges": {"F226": -0.48, "H227": 0.43, "Hf6": 1.56, "O191": -0.78}}}, "ends_in_HSE06": {"start": [{"atom": "F226", "bonds_angstrom": {"H227": 0.962, "Hf1": 2.523}, "bond_angles_degrees": [131.8]}, {"atom": "H227", "bonds_angstrom": {"F226": 0.962}}, {"atom": "Hf6", "bonds_angstrom": {"O107": 2.048, "O171": 2.106, "O77": 2.117, "O80": 2.122, "O98": 2.149, "O119": 2.176, "O191": 2.476}}, {"atom": "O191", "bonds_angstrom": {"Si153": 1.626, "Hf24": 2.186, "Hf6": 2.476}, "bond_angles_degrees": [93.7, 115.1, 131.4]}], "end": [{"atom": "F226", "bonds_angstrom": {"Hf6": 2.014, "Hf35": 2.235}, "bond_angles_degrees": [104.5]}, {"atom": "H227", "bonds_angstrom": {"O191": 0.972}}, {"atom": "Hf6", "bonds_angstrom": {"O107": 1.996, "F226": 2.014, "O119": 2.083, "O171": 2.095, "O77": 2.187, "O98": 2.255, "O80": 2.384}}, {"atom": "O191", "bonds_angstrom": {"H227": 0.972, "Si153": 1.677, "Hf24": 2.306}, "bond_angles_degrees": [107.8, 113.7, 135.4]}]}, "near_atoms_in_HSE06_angstrom": {"start": {"H227": [-0.81, 0.09, 0.32], "O191": [0.89, 0.11, 0.29], "F226": [-1.77, 0.13, 0.43], "Si153": [1.39, -1.15, 1.19], "O98": [0.44, -1.98, -1.4], "O80": [0.59, 1.8, -1.54], "Hf6": [1.23, -0.13, -2.15], "Hf24": [1.49, 2.22, 0.31], "O162": [-0.39, 2.48, 1.26], "O164": [0.16, -1.81, 2.01], "O206": [-0.63, 0.43, 2.96], "O180": [2.37, -2.05, 0.24], "O43": [-2.32, -1.54, -1.56], "O210": [-3.62, 2.01, -0.01], "O77": [3.21, -0.01, -1.42], "O58": [2.41, -0.7, 2.39], "Si154": [-0.89, 1.98, 2.76], "O79": [-1.84, 1.03, -2.22], "O72": [2.64, 2.09, 1.89], "Hf3": [-0.89, 2.82, -2.54], "O171": [-0.02, -0.78, -3.71], "Hf1": [-3.64, 0.43, -1.23], "Hf35": [-1.98, -0.39, -3.69], "Hf34": [2.19, -3.06, -1.72], "O119": [2.32, -1.7, -3.18], "O107": [2.1, 1.1, -3.54], "Hf10": [5.46, 3.29, -0.42]}, "top, those over 0.1 Å from the start": {"H227": [0.0, 0.0, 0.0], "O191": [0.87, 0.11, 0.47], "F226": [-0.61, 0.02, -1.51], "Si153": [1.38, -1.24, 1.3], "O98": [0.45, -2.08, -1.42], "O80": [0.66, 2.01, -1.57], "Hf6": [1.23, -0.15, -2.33], "O164": [0.14, -1.85, 2.12], "O206": [-0.86, 0.37, 2.92], "O43": [-2.41, -1.55, -1.51], "O210": [-2.97, 1.39, 0.17], "O79": [-2.27, 1.34, -2.44], "O171": [0.01, -0.78, -3.89], "Hf1": [-3.82, 0.44, -1.29], "Hf35": [-1.93, -0.32, -3.57], "Hf10": [5.17, 3.54, -0.46]}, "end, those over 0.1 Å from the start": {"H227": [-0.1, 0.01, 0.13], "O191": [0.83, 0.08, 0.43], "F226": [-0.66, 0.05, -1.73], "Si153": [1.36, -1.25, 1.29], "O80": [0.64, 2.01, -1.56], "Hf6": [1.24, -0.15, -2.36], "O164": [0.13, -1.86, 2.11], "O206": [-0.86, 0.36, 2.9], "O43": [-2.39, -1.55, -1.48], "O210": [-2.94, 1.37, 0.16], "O79": [-2.35, 1.39, -2.47], "O171": [0.03, -0.8, -3.95], "Hf1": [-3.84, 0.45, -1.3], "Hf35": [-1.9, -0.31, -3.55], "Hf34": [2.11, -3.11, -1.77], "Hf10": [5.16, 3.55, -0.46]}}, "run_times": ["r²SCAN relaxation in our DFT code (225 atoms): 109 s on 16 vCPUs (AMD EPYC).", "r²SCAN single point with a search for lower states in our DFT code, 4 runs (225 to 227 atoms): 203 to 505 s each on 16 vCPUs (AMD EPYC, AMD EPYC 9755).", "sketches of the reaction's routes from a model of springs: 4 s on 2 vCPUs (AMD EPYC).", "searches for saddles and their ends with a learned potential, and not DFT (227 atoms): 32 s on one shared H100.", "r²SCAN single point in our DFT code, 2 runs (227 atoms): 88 to 105 s each on 16 vCPUs (Intel Xeon 6975P-C, Intel Xeon Platinum 8488C).", "r²SCAN relaxation of a reaction's end in our DFT code, 2 runs (227 atoms): 325 to 356 s each on 16 vCPUs (AMD EPYC 9755).", "r²SCAN elastic band in our DFT code (227 atoms): 948 s on 16 vCPUs (Intel Xeon 6975P-C).", "HSE06 relaxation in our DFT code (225 atoms): 633 s on 16 vCPUs (AMD EPYC).", "HSE06 single point with a search for lower states in our DFT code (225 atoms): 48 s on one H200.", "HSE06 relaxation of a reaction's end in our DFT code, 2 runs (227 atoms): 1,106 to 1,249 s each on 16 vCPUs (AMD EPYC 9755).", "HSE06 elastic band in our DFT code (227 atoms): 2,333 s on 32 vCPUs (AMD EPYC).", "HSE06 single point with a search for lower states in our DFT code, 3 runs (227 atoms): 1,048 to 1,834 s each on 32 vCPUs (AMD EPYC, Intel Xeon).", "HISS single point with a search for lower states in our DFT code, 3 runs (227 atoms): 2,561 to 2,712 s each on 32 vCPUs (AMD EPYC 9755).", "HISS single point with a search for lower states in our DFT code (225 atoms): 75 s on one H200.", "RPBE single point with a search for lower states in our DFT code, 4 runs (225 to 227 atoms): 91 to 271 s each on 16 vCPUs (AMD EPYC, AMD EPYC 9755, Intel Xeon).", "r²SCAN+rVV10 single point with a search for lower states in our DFT code, 4 runs (225 to 227 atoms): 117 to 206 s each on 16 vCPUs (AMD EPYC, Intel Xeon, Intel Xeon 6975P-C).", "r²SCAN displacements of hydrogen in our DFT code, 3 runs (227 atoms): 385 to 674 s each on 16 vCPUs (Intel Xeon)."]}